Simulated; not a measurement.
{"formula": "BiFeCr2O8", "space_group": "C2/m", "property": "Bader charges", "method": {"name": "r²SCAN+U (U = 2.5 eV on Fe and 1 eV on Cr), with Bader's analysis of the density", "program": "our DFT code", "known_error": "In our tests on over 100 crystals, our DFT code's and VASP's mean charges of an element differed by 0.01 e in the median, and by about 0.3 e at most, in perchlorates, where our DFT code's match a calculation with all the electrons."}, "notes": ["Sites are numbered by element in the order of the structure's list, and are given only where an element's atoms differ by 0.05 e or more.", "A Bader charge is not an oxidation state: in a salt it's usually smaller, and in an alloy it also counts how the atoms share the space.", "Our own script averages the atoms' charges, and gives any maximum of the density on a bond between two like atoms of a non-metal or metalloid to those atoms.", "The values leave out spin–orbit coupling.", "The remaining notes are on the crystal's structure and ground state.", "In our tests on oxides, the gap in r²SCAN with a U missed measured ones by 0.5 eV on average, and was about as often too wide as too narrow.", "r²SCAN+U can choose the wrong magnetic order, or give one to a crystal that really has none."], "values": {"mean_charges_e": {"Bi": 2.66, "Fe": 1.96, "Cr": 2.1, "O": -1.1}, "charges_of_unlike_sites_e": {"O1": -1.02, "O2": -1.12, "O3": -1.14}, "mean_basin_volumes_Å3": {"Bi": 12.2, "Fe": 7.5, "Cr": 7.1, "O": 12.0}}, "structure": {"cell": {"a": 6.575, "b": 6.484, "c": 6.102, "beta": 91.35}, "sites": [["Bi", "2a", 0, 0, 0], ["Fe", "2c", 0, 0, 0.5], ["Cr", "4i", 0.4956, 0, 0.7382], ["O", "4i", 0.3171, 0, 0.5068], ["O", "4i", 0.32, 0, 0.0035], ["O", "8j", 0.002, 0.2061, 0.7378]], "relaxed_in": "r²SCAN+U (U = 2.5 eV on Fe and 1 eV on Cr)", "starting_structure": "a calculated one from the Alexandria database"}, "ground_state": {"method": "r²SCAN+U", "program": "our DFT code", "energy_above_hull_meV_per_atom": 118, "magnetic_order": "ferrimagnetic"}, "run_times": {"this_property": ["Our DFT code, r²SCAN+U single point with Bader charges (12 atoms, 300 k-points, spin-polarised): 23 s on 16 vCPUs (AMD EPYC)."]}}